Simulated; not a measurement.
{"formula": "LaYZn2As2O2", "space_group": "P4mm", "property": "point defect", "of": {"defect": "F on O's site"}, "method": {"name": "r²SCAN supercell at one k-point, searched from several starting structures in PBEsol, relaxed in VASP, given its energies by single points in our DFT code, corrected for its size, and set against HSE06's band edges", "program": "VASP 6.6.1 for the supercells' structures, with our DFT code for their energies, our DFT code for the band edges and the permittivity, and pydefect 0.10.1 for the correction", "known_error": "Twenty donors' levels were 0.15 eV from measured ones on average, but the seven deeper than 0.1 eV were 0.4 off and the worst 1.4; formation energies were 0.5 eV off for Schottky and Frenkel pairs, nearly all in halides, and a like calculation of neutral oxygen vacancies was 0.8 eV off. All those tests but the oxygen vacancies' had VASP's energies for the supercells, and not our DFT code's. The cells weren't relaxed again in our DFT code, which would usually change the energies only slightly."}, "notes": ["Charges from +1 to −1 were calculated, in a supercell of 64 atoms whose images lie 11.4 Å apart. There, at one mean-value k-point, away from Γ, VASP relaxed ten defect structures with PBEsol, and then, with r²SCAN, the best at each charge that the defect held. A relaxation stops, often at its first step in the second functional, once it is predicted to gain under 4 meV more in the first or 8 meV in the second, and that gain is counted. One that runs out of steps may have up to 50 meV left. The size correction (after Kumagai and Oba) uses a static permittivity of 19 to 28 by axis.", "Only the nearest neighbours are listed, so longer bonds may be left out.", "The remaining notes are on the crystal's structure and ground state.", "The gap in r²SCAN is typically 20 to 30% too narrow, by our tests."], "caution": "Some of these results are doubtful; see the notes after them.", "values": {"host_band_gap_eV": 1.57, "stable_charges": [1, 0], "further_charges_may_be_stable": true, "transition_levels": [{"charges": "+1/0", "above_valence_band_eV": 1.57, "below_conduction_band_eV": 0.01, "kind": "shallow donor"}], "formation_energy_with_fermi_level_at_valence_band_top_eV": {"+1": -0.43, "0": 1.14}, "formation_energy_with_fermi_level_in_mid_gap_eV": 0.36, "growth_for_these_energies": {"favours_the_defect": "most", "chemical_potentials_from_elements_at_0_K_eV": {"F": -5.08, "O": -4.5}, "in_equilibrium_with": ["the phases into which the crystal would decompose, in its place", "solid LaZnAsO from the Materials Project", "solid YZnAsO from the Materials Project", "solid YAs from the Materials Project", "solid LaZn₁₃ from the Materials Project", "solid LaZn₃As₃ from the Materials Project", "solid YOF from the Materials Project"]}}, "structure": {"cell": {"a": 4.014, "c": 9.005}, "sites": [["La", "1a", 0, 0, 0], ["Y", "1b", 0.5, 0.5, 0.2555], ["Zn", "2c", 0.5, 0, 0.6294], ["As", "1a", 0, 0, 0.456], ["As", "1b", 0.5, 0.5, 0.8042], ["O", "2c", 0.5, 0, 0.1415]], "relaxed_in": "r²SCAN", "starting_structure": "a calculated one from the Open Quantum Materials Database"}, "ground_state": {"method": "r²SCAN", "program": "our DFT code", "energy_above_hull_meV_per_atom": 10, "magnetic_order": "none"}, "notes_on_the_results": {"notes": ["Aligned by the mean electrostatic potential, HSE06's valence-band top lies 0.22 eV below r²SCAN's, and its conduction-band bottom 0.21 eV above r²SCAN's, whose gap is 1.14 eV with the supercell's settings. Unless it is said below, a deep level stays put while those edges move, so its depth changes by that edge's shift.", "The formation energies and levels are from single points in our DFT code with r²SCAN, at the same k-point, on the structures that VASP relaxed: the perfect cell's and the defect's at a charge of +1. The elements' energies are our DFT code's too, as the chemical potentials are. The structures, the spins, the orbitals that decide which states count and the band masses are VASP's. So are r²SCAN's own gap and band edges above.", "The level (+1/0) is shallow: no deeper state of its electron was found by a search that began in PBEsol, and a hydrogen-like model with a calculated band mass of 0.27 free-electron masses binds it by under 0.01 eV.", "At a charge of +1, it has 2 Y at 2.38 Å, 2 La at 2.52 Å and 4 O at 2.79 Å, where O had 2 Y at 2.25 Å, 2 La at 2.38 Å and 4 O at 2.84 Å.", "These energies put the crystal 10 meV per atom above its competing phases of other formulas, which is within the functional's error, so it is taken as level with them, which narrows the chemical potentials' range or fixes them.", "At a charge of −1 the extra electrons spread widely from each of the search's usual starting structures that settled in PBEsol, whose conduction band lies too low. So four distorted starting structures were relaxed again at a k-point where that band lies 0.29 eV higher. None gave a settled structure with those electrons localised in the gap. A DX centre isn't ruled out.", "F₂ and O₂ are taken as no richer than at 1000 K and 1 bar, and all else is at 0 K. With the Fermi level less than 0.43 eV above the valence-band top its energy is below zero, so it would form until it had pushed the Fermi level back."]}, "run_times": {"this_property": ["Our DFT code, r²SCAN single point (8 atoms, 64 k-points): 22 s on 4 vCPUs (Intel Xeon).", "Our DFT code, HSE06 single point with band energies (8 atoms, 147 k-points, bands at 1 k-point): 1.8 min on 16 vCPUs (Intel Xeon).", "Our DFT code, r²SCAN single point with band energies (8 atoms, 128 k-points, bands at 4 k-points): 14 s on 4 vCPUs (Intel Xeon).", "Our DFT code, r²SCAN DFPT Γ-point phonons, permittivity and Born charges with their ground state (8 atoms, 144 k-points, 486-point k-mesh for the density and further k-points of its own for the field's response): 90 s on 16 vCPUs (Intel Xeon).", "pydefect, finite-size charge corrections, 9 runs: 1 to 3 s each on 4 vCPUs, summing to 18 s.", "Our DFT code, r²SCAN single point, 2 runs (64 atoms, 1 k-point): 30 s (charged cell) and 45 s on 4 vCPUs (Intel Xeon).", "Its runs, timed or not, include those on the perfect crystal, and any on an element, but not those behind its hull of competing phases."]}}